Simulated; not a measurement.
{"film": "Mo", "face": "Mo(110)", "precursor": "MoCl4", "co_reactants": ["Zn(C2H5)2"], "about": "A calculated cycle of thermal atomic layer deposition (ALD), in growth on one face of the film itself, so it says nothing of nucleation on another material. Its values are calculated, and use a measurement only where they say so. The precursor and the process may never have been tried, and volatility wasn't calculated. * marks an adsorbed species, (g) a gas and (s) a solid. Formulas show which atoms are joined, and no multiple bonds.", "caveat": "In rev-vdW-DF2's tests of this slab with Cl, CO and an adatom, a finer k-mesh than the energies' moved an energy of adsorption by up to 0.03 eV (1.5%), a wider cell (where the site was the same) by 0.02 eV (0.8%), and more held layers by 0.02 eV (0.9%), where the percentages are of those energies' mean size.", "series": ["Thermal ALD on Mo(110) with Zn(C2H5)2, in which the metal's precursor changes", "Thermal ALD on Mo(110) from MoCl4, in which the co-reactant changes", "Thermal ALD from MoCl4 and Zn(C2H5)2, in which the film or its face changes"], "conditions": "MoCl4 at 10 Pa for 2 s, then Zn(C2H5)2 at 100 Pa for 10 s, each followed by 5 s in vacuum. Single MoCl4 units are in equilibrium with larger molecules, which are taken to land as such units with no barrier.", "method": {"slab": "The slab was cut from the crystal at rev-vdW-DF2's lattice (a = 3.149 Å), and is 6.7 Å thick, with its lowest 50% of atoms held.", "dft": "Plane-wave PAW DFT in our DFT code. Each adsorbed fragment and each step was calculated alone on a slab about 11 to 14 Å wide. Learned potentials proposed poses and paths, and rev-vdW-DF2 gave the structures and the adsorbates' harmonic vibrations. r²SCAN+rVV10, optB88-vdW and RPBE are single points on those. optB88-vdW is close kin to rev-vdW-DF2, so their agreement shows little. RPBE has no dispersion, and can leave a molecule unbound on those structures, which acts as a false barrier to its landing, so its kinetics means little for bulky precursors.", "network": "The steps were listed by rule: the loss of each ligand, the scissions of small fragments, chosen transfers of H and of ligands, and the ways to volatile products. A step outside that list may be faster. A metal complex or silane that any of our cycles doses is taken only in the pose in which it lands, even where a step makes it on the face. Some have a form that is lower by 0.2 to about 2 eV, so such a step can be far too slow. No step here joins C* to C2*, which can matter. The co-reactant by itself runs on all this cycle's steps, which depend on the precursor's ligands, so its own deposit, and whether growth counts as self-limited, can differ greatly between cycles on one face.", "rates": "Harmonic transition-state theory, on the adsorbates' own modes less a saddle's lowest, with those under 50 cm⁻¹ raised to that, and ideal gases with their full entropy. There's no tunnelling, and equivalent paths count once. Diffusion and a molecule's landing in its adsorbed state are assumed to have no barrier. An atom joins or leaves a solid, with no barrier, as a bare adatom. On a flat face a lone one usually lies well above the solid, so the last ligand may leave more easily at a real step or island. A metal atom can also do so with one of the face's O, as at a kink, and in a further run with one halogen. Either can give etching, which may or may not be real. Where DFT's layers of a compound film's own elements, or of Al or Zn, gather into islands, atoms also pass straight between those and the solids, which can speed etching as well as growth, though a step's values are a lone adatom's. Other atoms first have to leave theirs.", "simulation": "Our own mean-field rate equations, with 15 sites a nm² and nothing fitted to measurements, ran from the clean face for up to 100 cycles. Residues can go on building up for thousands, so even a growth that isn't marked as still changing may later fall, or stop. By-products never return, one with a metal, Si or B but no C or H leaves no faster than its vapour pressure in that functional allows (where it isn't also a reactant, and the calculated solids and 100 Pa of O2 can make it up; RPBE's is often many powers of ten above the others', and can give false etching), and the face keeps its structure. In a cycle, residues stay on top and block the face, and a solid that their chemical potentials favour is only noted. The precursor was also run by itself, on the steps that all its cycles on this face share, and once more with its metal's carbides, nitrides, oxides and phosphides free to grow and one atomic layer of the film within reach. Any carbon of its own can also become graphite, with no barrier, in a third such run, and in no other. In those three its own O, and its N except on a nitride, are crowded as its other fragments are. No other solid has a surface of its own, so the model can miss the growth of an oxide that ends a real window. The cycles ended sooner only where they repeated exactly, or were very slow to integrate. Any others are marked as still changing if their deposit varied by over 5% plus 0.005 atoms a nm² in the last 30, unless they swing. A swing's mean can depend on the time steps. Bare foreign adatoms that are under 1e-20 a site name no solid, unless the face also holds islands of them, or bare carbon chains.", "crowding": "A fragment's binding weakens as in DFT's layers of it, or of one with the same two or more atoms other than H, and steeply beyond the densest, which a small cell can make too sharp for a large ligand. Any other, and NH3, is raised by the layer's spreading pressure times its van der Waals footprint, and if it's volatile by at most its binding. Any attraction in DFT's layers is left out, unless single atoms gather into islands. A gas with a calculated vapour pressure counts as volatile above 1e-4 Pa, a sharp switch that can itself start or stop the growth. Only this cycle's own layers lend their curves, so another cycle on this face may crowd the same fragment differently. A molecule that may lie on top of the layer takes almost no room, so one that evaporates slowly can pile up past a layer. A metal complex's saddle is raised as its reactants are, and any other by the mean of its two sides. There are no hydrogen bonds between unlike species, so NH3 and H2O are hindered too much. In 5678 of our rev-vdW-DF2 calculations of a fragment or a saddle in a layer of another, made after this rule was chosen, the mean rise was 0.52 eV, and 0.80 eV by this rule, whose mean error was 0.50 eV (77% of the rises' mean size). 40% of those layers were of O, CO, Cl or F, and 75% on pure metals. A full layer can jam, since a step's products need their whole size in it, which can give a false lack of growth. Growth can be very sensitive to those sizes: making one residue 7% smaller cut one cycle's a hundredfold, and giving fragments that differ only in H their own sizes, in place of one, moved some onsets by over 200 K, in several functionals alike. The model also assumes that H crowds only H, that bare metal atoms crowd only each other, that a co-reactant's own O, N, halogen, Si, B, Al or Zn species crowd only each other (but for O beside a halide or oxide precursor), and that all the rest crowd each other. In DFT's layers those groups do crowd each other. The assumption stands in for a real layer's defects and for reactions on top of it, so the groups' amounts can add up to more than a real face holds. One further run has a single group."}, "checks_against_measurements": ["This model missed our pass mark against published processes (70% of each outcome right, and temperatures within 50 K, better than guessing their median and 75% in order). So did an earlier version, whose cases guided its changes. It ran at its own doses, on flat faces, and is fitted to no case, but wasn't built blind to any. Growth counted, self-limited or not, at any temperature that the paper tried, unless one foreign solid stayed favoured. The figures are rev-vdW-DF2's. Its new cases are too few for a pass. Of 6 processes that grew the metal, it grew it in 3, but all of those are just old cases with one more dose. In 6 that grew an oxide or a nitride, it grew no metal, but nothing else either. For 7 precursors, its temperatures of decomposition were a mean 219 K from the published ones (42% of the absolute temperature; +162 K with its sign), or 120 K (23%; +40 K) if their carbon can become graphite, against 85 K for guessing their median. Many of the published ones are only upper bounds, and one is disputed. On the old cases, which are no test of the changes, it grew the metal in 19 of the 24 that did (RPBE in 4, and rev-vdW-DF2 in 2 if every adsorbate crowds every other), and wrongly in 3 of the 11 that didn't. It was off by 78 K (16%; +58 K) in 18 lowest reported temperatures of growth, against 47 K for guessing, and by 267 K (50%; +255 K) in 8 of decomposition, or 126 K (24%; +37 K) with graphite, against 86 K. Temperatures outside 50 to 650 °C count as those ends, and without graphite 9 of the 15 precursors didn't decompose below 650 °C. Most of the processes that grew the metal burn the ligands of Ru, Rh or Ir, and none confirms the model's growth from a chloride, or of a silicide or an aluminide.", "Against the tabulated enthalpies of 26 whole reactions of 12 precursors (halides, carbonyls and RuO₄), for each molecule of precursor, the mean absolute error was 1.57 eV (47% of the mean size) in rev-vdW-DF2, 1.59 (47%) in r²SCAN+rVV10, 1.94 (57%) in optB88-vdW and 1.76 (52%) in RPBE. Every one was too far uphill in every method, so the methods' spread doesn't show this error. VASP repeated three of them in all but RPBE, and was a further 0.05 to 0.36 eV uphill (2% to 13% of the error). In rev-vdW-DF2, 93 differences between them of over 0.3 eV (5.1 on average) were 15% off, and 95% had the right sign. So rev-vdW-DF2 missed our pass mark (0.5 eV and 15%). For 3 that burn two precursors' ligands, the mean absolute error was 5.53 eV (8.9% of the mean size) in rev-vdW-DF2, 4.46 (7.1%) in r²SCAN+rVV10, 5.67 (9.1%) in optB88-vdW and 4.88 (7.8%) in RPBE. So rev-vdW-DF2 missed our pass mark (the same).", "Against 15 barriers of small molecules on Ru, Rh, Ir and NiAl, derived from measurements (three are those of functionals that match molecular beams, one of them RPBE), the mean absolute error was 0.41 eV (46% of the mean size) in rev-vdW-DF2, 0.50 (55%) in r²SCAN+rVV10, 0.35 (39%) in optB88-vdW and 0.16 (18%) in RPBE. On average rev-vdW-DF2 put the 7 from the gas 0.56 eV (77%) too low, the 5 splittings on the surface 0.29 eV (31%) too low and the 3 recombinations 0.28 eV (22%) too high. In rev-vdW-DF2, 29 differences between them of over 0.2 eV (0.87 on average) were 58% off, and 86% had the right sign. So rev-vdW-DF2 missed our pass mark (0.2 eV and 25%, with differences under 50% off and 85% right in sign). RPBE met it. Trends between faces are barely tested. No measured case had a halogen, a precursor or a large ligand, or was on Mo or a silicide.", "Against 9 binding energies of H, O and small molecules on Ru, Rh and Ir, derived from measurements, the mean absolute error was 0.33 eV (29% of the mean size) in rev-vdW-DF2, 0.49 (43%) in r²SCAN+rVV10, 0.33 (29%) in optB88-vdW and 0.29 (25%) in RPBE. In rev-vdW-DF2, all of them were too strong. RPBE's error is mostly that of NH₃ and two alkanes, which it binds too weakly or not at all. In rev-vdW-DF2, 7 differences between them of over 0.2 eV (0.61 on average) were 25% off, and 100% had the right sign. So rev-vdW-DF2 missed our pass mark (0.2 eV and 25%, with differences under 50% off and 85% right in sign). Trends between faces are barely tested. No measured case had a halogen, a precursor or a large ligand, or was on Mo or a compound."], "this_network": {"fragments": 35, "steps": {"with a saddle": 35, "with no saddle on their lowest proposed path": 2, "with an estimated top": 7, "dropped, since a fragment of theirs falls apart by itself": 9, "left out for want of a value": 2}, "layers": 9, "left_out": ["MoCl* + H* → Mo* + HCl*", "ZnCl* + H* → Zn* + HCl*"]}, "how_steps_are_given": "Each functional's list is the reaction energy and the barrier (electronic, in eV), and log10 of the rate constant per second at 200, 300 and 400 °C. All are for the bare face, and count from reactants that lie apart, so crowding changes them. A rate is the constant times each reactant's coverage, and a landing's is for one site at its dose's pressure. The bonds and the prefactor are rev-vdW-DF2's, and the prefactor goes with the electronic barrier at 300 °C. The lists of fastest steps rank only scissions, chosen transfers and desorption, and not additions or most other reverse steps, which may be faster.", "cycle": {"simulation": "rev-vdW-DF2's at 400 °C", "outcome": "no growth of Mo, with solid C favoured", "route": "A closed route for one unit of film, which doesn't run at any useful rate. It's pieced together from the commonest steps in any of that simulation's cycles, with a preference for taking up a co-reactant and for ordinary by-products.", "net": {"reaction": "4 Zn(C2H5)2(g) + MoCl4(g) → Mo(s) + 4 Zn(C2H5)Cl(g) + 4 C2H4(g) + 2 H2(g)", "electronic energy, and free energy at 200, 300 and 400 °C with each gas at 1 bar, in eV": {"rev-vdW-DF2": [-0.07, -3.77, -4.42, -5.07], "r²SCAN+rVV10": [0.56, -3.14, -3.79, -4.44], "optB88-vdW": [0.01, -3.68, -4.34, -4.98], "RPBE": [-0.12, -3.81, -4.46, -5.11]}, "agreement": "The functionals agree on the sign at 300 °C, where they differ by up to 0.67 eV, or 16% of its mean size.", "by_other_methods": {"about": "Enthalpy at 298 K, partly from measurement. The gases and the solid's free atoms are in each method, in Gaussians, with rev-vdW-DF2's vibrations. The atoms condense by their elements' measured enthalpies of sublimation (CRC Handbook, 2000), and a compound forms from its elements in rev-vdW-DF2. It has no spin–orbit coupling, whose lowering of a heavy atom would put deposition further downhill. No rate or simulation uses it. Against the tabulated enthalpies of 12 reductions of gaseous halides and oxides by H₂, the mean absolute error was 0.46 eV (20% of the mean size) in ωB97M-V, 0.55 (23%) in ωB97M(2) and 0.35 (15%) in CCSD(T). So ωB97M-V missed our pass mark (0.5 eV and 15%). On the 26 reactions by which the slabs' methods were checked, the mean absolute error was 0.72 eV (21% of the mean size) in ωB97M-V, 0.85 (25%) in ωB97M(2) and 0.32 (9.4%) in CCSD(T). On the 3 that burn ligands, the mean absolute error was 1.68 eV (2.7% of the mean size) in ωB97M-V, 1.68 (2.7%) in ωB97M(2) and 0.32 (2.1%) in CCSD(T) (on the 1 that gave a value). No scored case had Rh or Ir.", "enthalpy_at_25_°C_eV": {"CCSD(T)": -1.59, "ωB97M-V": -1.63, "ωB97M(2)": -1.25}}}, "doses": [{"dose": "MoCl4", "sum": "MoCl4(g) → Mo(s) + 4 Cl*", "steps": [{"step": "MoCl4(g) → MoCl4*", "rev-vdW-DF2": [-5.74, 0.0, 3.7, 3.7, 3.6], "r²SCAN+rVV10": [-5.91, 0.0, 3.7, 3.7, 3.6], "optB88-vdW": [-5.64, 0.0, 3.7, 3.7, 3.6], "RPBE": [-3.59, 0.0, 3.7, 3.7, 3.6]}, {"step": "MoCl4* → MoCl2* + 2 Cl*, with no saddle by assumption", "note": "Many starts of MoCl4* fell apart as they relaxed on the learned potential PET-MAD, so the simulation lets it split and rejoin with no saddle, beside any path that has one. DFT didn't test that.", "reaction_energy_eV": {"rev-vdW-DF2": -0.99, "r²SCAN+rVV10": -0.95, "optB88-vdW": -0.99, "RPBE": -1.17}}, {"step": "MoCl2* → MoCl* + Cl*", "rev-vdW-DF2": [0.04, 0.38, 8.8, 9.5, 10.0], "r²SCAN+rVV10": [-0.01, 0.35, 9.1, 9.8, 10.2], "optB88-vdW": [0.06, 0.4, 8.6, 9.3, 9.9], "RPBE": [0.11, 0.49, 7.7, 8.6, 9.2], "bonds_at_the_saddle": "Mo–Cl 2.88 Å", "log10_prefactor": 12.8}, {"step": "MoCl* → Mo* + Cl*", "rev-vdW-DF2": [-0.3, 0.09, 11.7, 11.9, 12.0], "r²SCAN+rVV10": [-0.32, 0.08, 11.8, 12.0, 12.1], "optB88-vdW": [-0.28, 0.09, 11.7, 11.9, 12.0], "RPBE": [-0.19, 0.14, 11.2, 11.5, 11.6], "bonds_at_the_saddle": "Mo–Cl 2.72 Å", "log10_prefactor": 12.7}, {"step": "Mo* → Mo(s)", "reaction_energy_eV": {"rev-vdW-DF2": -1.12, "r²SCAN+rVV10": -1.18, "optB88-vdW": -1.03, "RPBE": -0.99}}]}, {"dose": "Zn(C2H5)2", "sum": "4 Zn(C2H5)2(g) + 4 Cl* → 4 Zn(C2H5)Cl(g) + 4 C2H4(g) + 2 H2(g)", "steps": [{"step": "Zn(C2H5)2(g) → Zn(C2H5)2*", "times": "4", "rev-vdW-DF2": [-1.69, 0.0, 4.9, 4.8, 4.8], "r²SCAN+rVV10": [-2.01, 0.0, 4.9, 4.8, 4.8], "optB88-vdW": [-1.71, 0.0, 4.9, 4.8, 4.8], "RPBE": [-0.44, 0.0, 4.9, 4.8, 4.5]}, {"step": "Zn(C2H5)2* → Zn(C2H5)* + C2H5*", "times": "4", "rev-vdW-DF2": [-0.85, 0.04, 12.4, 12.4, 12.4], "r²SCAN+rVV10": [-0.85, 0.09, 11.8, 12.0, 12.1], "optB88-vdW": [-0.76, 0.01, 12.6, 12.6, 12.6], "RPBE": [-0.85, 0.0, 13.0, 13.1, 13.1], "bonds_at_the_saddle": "Zn–C 2.63 Å", "log10_prefactor": 12.7}, {"step": "Zn(C2H5)* + Cl* → Zn(C2H5)Cl(g)", "times": "4", "note": "No minimum was found for Zn(C2H5)Cl*, whose pieces stand for it.", "rev-vdW-DF2": [2.59, 2.59, -10.6, -5.9, -2.7], "r²SCAN+rVV10": [2.86, 2.86, -13.4, -8.3, -4.7], "optB88-vdW": [2.61, 2.61, -10.8, -6.1, -2.8], "RPBE": [1.62, 1.62, -0.2, 2.6, 4.6], "log10_prefactor": 16.9}, {"step": "C2H5* → C2H4* + H*", "times": "4", "rev-vdW-DF2": [-0.55, 0.3, 10.9, 11.3, 11.5], "r²SCAN+rVV10": [-0.61, 0.33, 10.5, 11.0, 11.3], "optB88-vdW": [-0.51, 0.34, 10.5, 10.9, 11.3], "RPBE": [-0.42, 0.35, 10.3, 10.8, 11.1], "bonds_at_the_saddle": "C–H 1.54 Å", "log10_prefactor": 13.9}, {"step": "C2H4* → C2H4(g)", "times": "4", "rev-vdW-DF2": [1.79, 1.79, -2.3, 1.1, 3.4], "r²SCAN+rVV10": [2.04, 2.04, -4.9, -1.0, 1.6], "optB88-vdW": [1.66, 1.66, -0.9, 2.2, 4.4], "RPBE": [0.95, 0.95, 6.7, 8.5, 9.7], "log10_prefactor": 16.9}, {"step": "2 H* → H2*, with no saddle by assumption", "times": "2", "note": "Many starts of H2* fell apart as they relaxed on the learned potential PET-MAD, so the simulation lets it split and rejoin with no saddle, beside any path that has one. DFT didn't test that.", "reaction_energy_eV": {"rev-vdW-DF2": 1.01, "r²SCAN+rVV10": 1.13, "optB88-vdW": 0.99, "RPBE": 0.95}}, {"step": "H2* → H2(g)", "times": "2", "rev-vdW-DF2": [0.4, 0.4, 10.5, 11.1, 11.6], "r²SCAN+rVV10": [0.49, 0.49, 9.5, 10.3, 10.9], "optB88-vdW": [0.35, 0.35, 11.0, 11.6, 11.9], "RPBE": [0.21, 0.21, 12.6, 12.8, 13.0], "log10_prefactor": 14.7}]}]}, "competing_reactions": {"fastest_steps_of_each_reactant_and_ligand": {"MoCl4*": [{"step": "MoCl4* → MoCl2* + 2 Cl*, with no saddle by assumption", "values": "as above"}, {"step": "MoCl4* → MoCl3* + Cl*", "rev-vdW-DF2": [0.23, 0.23, 10.5, 11.0, 11.2], "r²SCAN+rVV10": [0.25, 0.25, 10.2, 10.8, 11.1], "optB88-vdW": [0.23, 0.23, 10.4, 10.9, 11.2], "RPBE": [0.02, 0.16, 10.8, 11.0, 11.3], "bonds_at_the_saddle": "Mo–Cl 3.28 Å", "log10_prefactor": 13.0}, {"step": "MoCl4* + Zn* → MoCl3* + ZnCl*", "note": "Its top isn't a converged saddle, but is held where a learned potential's was.", "rev-vdW-DF2": [0.86, 0.86, 4.2, 5.9, 7.1], "r²SCAN+rVV10": [0.89, 0.89, 4.0, 5.7, 6.9], "optB88-vdW": [0.82, 0.82, 4.7, 6.3, 7.4], "RPBE": [0.55, 0.76, 6.0, 7.4, 8.4], "log10_prefactor": 13.5}, {"step": "MoCl4* → MoCl4(g)", "rev-vdW-DF2": [5.74, 5.74, -42.1, -31.6, -24.3], "r²SCAN+rVV10": [5.91, 5.91, -43.9, -33.1, -25.5], "optB88-vdW": [5.64, 5.64, -41.0, -30.7, -23.5], "RPBE": [3.59, 3.59, -19.2, -12.7, -8.2], "log10_prefactor": 18.9}], "Zn(C2H5)2*": [{"step": "Zn(C2H5)2* → Zn(C2H5)* + C2H5*", "values": "as above"}, {"step": "Zn(C2H5)2* → Zn(C2H5)2(g)", "rev-vdW-DF2": [1.69, 1.69, -1.0, 2.0, 4.2], "r²SCAN+rVV10": [2.01, 2.01, -4.5, -0.8, 1.7], "optB88-vdW": [1.71, 1.71, -1.2, 1.9, 4.0], "RPBE": [0.44, 0.44, 12.2, 13.0, 13.1], "log10_prefactor": 16.9}], "C2H5*": [{"step": "C2H5* → C2H4* + H*", "values": "as above"}, {"step": "C2H5* → CH3CH* + H*", "rev-vdW-DF2": [-0.35, 0.59, 8.4, 9.3, 9.9], "r²SCAN+rVV10": [-0.38, 0.63, 7.9, 8.9, 9.6], "optB88-vdW": [-0.32, 0.63, 8.0, 8.9, 9.6], "RPBE": [-0.28, 0.63, 8.0, 9.0, 9.6], "bonds_at_the_saddle": "C–H 1.62 Å", "log10_prefactor": 14.5}, {"step": "C2H5* → CH2* + CH3*", "rev-vdW-DF2": [-0.38, 1.25, 1.6, 3.8, 5.4], "r²SCAN+rVV10": [-0.49, 1.35, 0.5, 2.9, 4.6], "optB88-vdW": [-0.35, 1.22, 1.9, 4.1, 5.6], "RPBE": [-0.28, 1.26, 1.4, 3.7, 5.3], "bonds_at_the_saddle": "C–C 2.16 Å", "log10_prefactor": 14.8}]}, "the_precursor_alone": {"about": "One dose and purge of the precursor on the clean face at 400 °C, in rev-vdW-DF2's simulation.", "gases_given_off_less_taken_up_per_nm2": {"MoCl4(g)": -2.7, "MoCl3(g)": 0.22}, "left_on_each_nm2": {"Cl*": 10}, "doubt": "For its gases to leave at 400 °C, the model's crowding has to weaken their binding: MoCl3's by at least 2.3 eV. On a real face they may stay, or react in another way.", "one_of_its_routes": "MoCl4(g) → Mo(s) + 4 Cl*", "steps": [{"step": "MoCl4(g) → MoCl4*", "values": "as above"}, {"step": "MoCl4* → MoCl2* + 2 Cl*, with no saddle by assumption", "values": "as above"}, {"step": "MoCl2* → MoCl* + Cl*", "values": "as above"}, {"step": "MoCl* → Mo* + Cl*", "values": "as above"}, {"step": "Mo* → Mo(s)", "values": "as above"}]}, "by_thermodynamics": {"about": "Each reactant's most favourable overall reaction by itself or with the film, whatever its rate, among the calculated solids and this network's gases, by rev-vdW-DF2's free energy at 300 °C.", "MoCl4": {"reaction": "Mo(s) + MoCl4(g) → 2 MoCl2(s)", "electronic energy, and free energy at 200, 300 and 400 °C with each gas at 1 bar, in eV": {"rev-vdW-DF2": [-2.56, -1.34, -1.11, -0.87], "r²SCAN+rVV10": [-2.52, -1.3, -1.07, -0.83], "optB88-vdW": [-2.7, -1.48, -1.25, -1.01], "RPBE": [-1.09, 0.12, 0.36, 0.59]}, "agreement": "The functionals disagree on the sign at 300 °C, where they differ by up to 1.61 eV, or 170% of its mean size."}, "Zn(C2H5)2": {"reaction": "8 Mo(s) + Zn(C2H5)2(g) → 4 Mo2C(s) + Zn(s) + 5 H2(g)", "electronic energy, and free energy at 200, 300 and 400 °C with each gas at 1 bar, in eV": {"rev-vdW-DF2": [-1.86, -4.88, -5.28, -5.71], "r²SCAN+rVV10": [-1.35, -4.37, -4.78, -5.2], "optB88-vdW": [-1.65, -4.67, -5.07, -5.5], "RPBE": [-0.22, -3.24, -3.64, -4.07]}, "agreement": "The functionals agree on the sign at 300 °C, where they differ by up to 1.64 eV, or 35% of its mean size."}}, "decomposition_in_the_gas": {"method": "Single points in Gaussian bases in our DFT code, on PBE0-D3(BJ) structures, for the single steps that a search with the learned potential OrbMol-v2 found likeliest. Saddles have transition-state theory's rates, and bonds that break without one a ceiling, from rejoining at every collision. The rates are for 10 Pa of the vapour in 100 Pa of N2, and are forward ones alone, so less is lost where the products rejoin. Surfaces, chains and routes of several steps aren't counted, and can be far faster. Against 5 measured rates of silanes' and aluminium alkyls' eliminations at high pressure, the rates were off by a mean factor of 18.1 in ωB97M-V, 19.8 in PBE0-D3(BJ) and 86.0 in r²SCAN-D4. As free-energy barriers, in ωB97M-V, 8 differences between them of over 0.2 eV (0.68 on average) were 29% off, and 100% had the right sign. So ωB97M-V missed our pass mark (tenfold, with differences under 50% off and 85% right in sign). No transition metal's rate was checked, nor the slowing at low pressure. These rates aren't in the simulation.", "MoCl4": {"fastest_at_400_°C": "MoCl4 → MoCl3 + Cl", "log10 of a ceiling on the calculated channels' forward rate per second at 200, 300 and 400 °C": {"ωB97M-V": [-19.1, -13.3, -9.4], "PBE0-D3(BJ)": [-20.2, -14.2, -10.2], "r²SCAN-D4": [-22.6, -16.1, -11.7], "ωB97M(2)": [-20.0, -14.1, -10.0], "CCSD(T)": [-18.8, -13.1, -9.2]}}, "Zn(C2H5)2": {"fastest_at_400_°C": "Zn(C2H5)2 → Zn(C2H5) + C2H5", "doubts": ["The total lacks Zn(C2H5)2 → Zn(CH3CH) + C2H6, which has no rate but may be faster."], "log10 of a ceiling on the calculated channels' forward rate per second at 200, 300 and 400 °C": {"ωB97M-V": [-8.5, -4.7, -1.7], "PBE0-D3(BJ)": [-8.0, -4.0, -0.7], "r²SCAN-D4": [-6.4, -2.9, 0.0], "ωB97M(2)": [-8.7, -5.0, -2.1], "CCSD(T)": [-8.4, -4.7, -2.1]}}}}, "simulated_growth": {"about": "Simulated every 25 °C. Growth is the metal's atoms a nm² in the last cycle, and counts from 0.15. It's unlimited, as in chemical vapour deposition, if it's over 30 or if a dose of the precursor by itself still deposits over a quarter as much after 200 to 1,900 s of it, on the shared steps, which lack any traps or routes that this cycle's add. That deposit may then still be changing, by tenfold or more. What one reactant deposits otherwise is named at about that share, and etching is a net loss of the metal. Such rates assume an endless supply of gas. Self-limited growth needn't be saturated, since the cycle may clear the residues that stop a reactant by itself. A window is where growth is self-limited, the metal's share of the deposit is within 9 at.% of the film's, the precursor doesn't go on depositing with its residues, and no foreign solid is named. One is named only if it's favoured at the end of every dose (in unlimited growth, of the precursor's), among the elements and the incomplete set of compounds, nearly all binary, that were calculated. The face also has to hold over one atom a nm² of each of its foreign elements, even if only in whole ligands, so a solid may be favoured within a window too. Of several, the one that gains most for each of its atoms is named, though another may be more stable. All four functionals put every checked deposition from a halide, a carbonyl or RuO4 too far uphill, by about half of its enthalpy's mean size, so a lack of growth, or etching, may be false even where they agree.", "doubt": "Zn leaves as fast as its vapour pressure in the model allows at 200 °C in r²SCAN+rVV10. That rate is an upper bound, and the pressure can be several powers of ten off, so any etching, onset or end of growth there is unsure.", "rev-vdW-DF2": {"outcomes": {"50 to 650 °C": "no growth of Mo, with solid C favoured"}, "°C": [100, 150, 200, 250, 300, 350, 400], "Mo in a cycle": [0, 0, 0, 0, 0, 0, 0], "Mo from the precursor alone": [0, 0, 0.0066, 0.013, 0, 0, 0], "at_400_°C_where_the_cycles_give_no_growth": {"left_on_each_nm2": {"C2*": 6.7, "C*": 0.85}}}, "r²SCAN+rVV10": {"outcomes": {"50 to 650 °C": "no growth of Mo, with solid C favoured"}, "°C": [100, 150, 200, 250, 300, 350, 400], "Mo in a cycle": [0, 0, 0, 0, 0, 0, 0], "Zn in a cycle": [0, 0, -0.048, 0, 0, 0, 0], "Mo from the precursor alone": [0, 0, 0, 0.029, 0.0061, 0, 0], "at_400_°C_where_the_cycles_give_no_growth": {"left_on_each_nm2": {"Zn*": 14, "C2*": 7.0, "C*": 0.39}}}, "optB88-vdW": {"outcomes": {"50 to 650 °C": "no growth of Mo, with solid C favoured"}, "°C": [100, 150, 200, 250, 300, 350, 400], "Mo in a cycle": [0, 0, 0, 0, 0, 0, 0], "Mo from the precursor alone": [0, 0, 0.0062, 0.011, 0, 0, 0], "at_400_°C_where_the_cycles_give_no_growth": {"left_on_each_nm2": {"C2*": 6.6, "C*": 1.0, "Zn(C2H5)*": 0.2}, "most_limiting_step": "C2H2* → C2H2(g), in the dose and purge of Zn(C2H5)2. Its barrier on the bare face is 3.98 eV. Made ten times faster both ways, it raises the growth a few cycles later from 7.3e-07 to 8.9e-06, the most of 28 tried that pile up no residue. Over the last 20 of 200 more cycles the mean growth is 8.9e-06 with that haste, and 7.3e-07 without."}}, "RPBE": {"outcomes": {"50 to 125 °C": "self-limited growth, with solid Mo2C favoured", "150 to 225 °C": "self-limited growth, with solid C favoured", "250 to 650 °C": "no growth of Mo, with solid C favoured"}, "°C": [100, 150, 200, 250, 300, 350, 400], "Mo in a cycle": [8.0, 7.5, 3.2, 0.039, 0.008, 0, 0], "Mo from the precursor alone": [0, 0, 0, 0, 0, -0.083, -1.9], "still_changing_in_the_last_cycle": "75 and 200 to 225 °C"}, "rev-vdW-DF2, if every adsorbate crowds every other": {"50 °C": "no growth of Mo, with solid MoCl2 favoured", "75 to 300 °C": "no growth of Mo", "325 to 500 °C": "no growth of Mo, with solid MoCl2 favoured", "525 to 575 °C": "no growth of Mo", "600 to 650 °C": "no growth of Mo, with solid C favoured"}, "rev-vdW-DF2, if a metal atom can join or leave the film with one halogen, as at a kink": {"50 to 650 °C": "no growth of Mo, with solid C favoured"}}, "one_simulated_cycle": {"about": "Cycle 100 of rev-vdW-DF2's simulation at 400 °C, on each nm². Only the largest amounts are given.", "doses": [{"dose": "MoCl4", "gases_given_off_less_taken_up": {}, "left_after_its_purge": {"C2*": 6.7, "C*": 0.85}}, {"dose": "Zn(C2H5)2", "gases_given_off_less_taken_up": {"Zn(g)": 0.02, "C2H6(g)": 0.02, "C2H4(g)": 0.02, "Zn(C2H5)2(g)": -0.02}, "left_after_its_purge": {"C2*": 6.7, "C*": 0.85}}]}, "simulated_window_up_to_400_°C": {"rev-vdW-DF2": "none", "r²SCAN+rVV10": "none", "optB88-vdW": "none", "RPBE": "none", "agreement": "No functional has one.", "rev-vdW-DF2, if every adsorbate crowds every other": "none", "rev-vdW-DF2, if the steps whose tops weren't found have no barrier": "none", "rev-vdW-DF2, if a metal atom can join or leave the film with one halogen, as at a kink": "none", "self-limited growth, without the window's other conditions": {"rev-vdW-DF2": "none", "r²SCAN+rVV10": "none", "optB88-vdW": "none", "RPBE": "50 to 225 °C"}}}